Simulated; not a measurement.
{"material": "amorphous Zn₅₇Sn₂₉Mg₁₄ oxide", "family": "amorphous oxide semiconductors", "design": {"base": "Zn", "second": "Sn", "second_percent": 29, "third": "Mg", "third_percent": 14, "fourth": null, "fourth_percent": 0}, "nominal_atomic_percent": {"Mg": 6.11, "O": 56.33, "Sn": 12.66, "Zn": 24.89}, "method": "One cell of this glass, which learned potentials quenched from the melt and DFT then relaxed. One cell's values scatter about the glass's. Springs kept the hot anions from pairing. So fast a quench leaves more disorder than a real glass has, and the composition may really crystallise or unmix. VASP then calculated the cells in r²SCAN+rVV10 at one k-point, without spin. A cell counts as relaxed if no force is over 0.15 eV/Å. A learned potential proposes how the ions follow a strain or a field, and directions in which it slides are pinned. That can leave one cell's modulus a fifth too high. The moduli are Voigt's averages, an upper bound. Neighbours are counted within 1.32 times the cation's usual distance to its three nearest anions, and their means are over the cations. The mean bond length averages each kind of bond's median. The formation energy is from the elements' crystals and molecules, whose runs had their own cutoff and k-meshes, with no correction. The electrons' responses are plain r²SCAN's. ε∞ is from our DFT code, by perturbation theory on a 3×3×3 mesh, with the cells as VASP had relaxed them. The ions' part of κ is VASP's, with Born charges from a finite field at one k-point. The spectrum is VASP's, of independent electrons on a 3×3×3 mesh, with the empty bands raised by HSE06's shift. Tauc's line is fitted where α is 30,000 to 200,000 per cm, and no gap is given where it ends well below the cells' lowest transitions. The index is at 633 nm, from our DFT code's ε∞, with that spectrum's dispersion.", "check_against_measurements": {"summary": "Against measurements on dense films and bulk glasses of oxides and oxynitrides, this method's mean error, and its root-mean-square error in a change, were: density 1% low and 5% (45 cases); Young's modulus 18% low and 21% (29 cases); index 1% high and 3% (34 cases); dielectric constant κ 3% low and 37% (76 cases); Tauc gap 13% low and 23% (31 cases, and 1 with no value). Over amorphous materials of all sorts, they were 1% high and 2% for 50 bond lengths, and 1% high and 13% for 53 coordination numbers. No formation energy or thermal conductivity was compared. Those cases had ε∞ from VASP's finite field at one k-point, so the index and κ with our DFT code's ε∞ haven't been compared with measurements.", "properties": {"density": {"bar": "met", "least_change_taken_as_resolved": "12%"}, "Young's modulus": {"bar": "missed, with an error in a change of 21% (23% among films), against a bar of 11% and 64% for predicting no change", "least_change_taken_as_resolved": "26%"}, "refractive index": {"bar": "missed, with an error in a change of 4.1% among films, against a bar of 3.5% and 19% for predicting no change", "least_change_taken_as_resolved": "7%"}, "dielectric constant κ": {"bar": "missed, with an error in a change of 37% (45% among films), against a bar of 15% and 90% for predicting no change", "least_change_taken_as_resolved": "57%"}, "mean bond length": {"bar": "missed, with an error in a change of 2.7% among films, against a bar of 2% and 22% for predicting no change", "least_change_taken_as_resolved": "4%"}, "mean coordination number": {"bar": "missed, with an error in a change of 13% (15% among films), against a bar of 10% and 69% for predicting no change", "least_change_taken_as_resolved": "17%"}}}, "atoms_in_the_cell": {"Mg": 6, "O": 57, "Sn": 13, "Zn": 25}, "density_g_per_cm3": 5.816, "youngs_modulus_gpa": 116.915, "mean_coordination": 4.818, "mean_bond_length_angstrom": 2.018, "formation_energy_ev_per_atom": -1.814, "static_dielectric_constant": 14.085, "refractive_index": 2.091, "bulk_modulus_gpa": 109.777, "shear_modulus_gpa": 44.203, "electronic_dielectric_constant": 4.147, "hse06_gap_between_levels_at_gamma_ev": 2.402, "failures": [], "structure_from_the_learned_potential": {"cubic_cell_side_angstrom": 10.714, "positions_angstrom": {"Mg": [[6.396, 3.951, 2.498], [5.779, 7.281, 1.017], [1.451, 7.999, 10.416], [7.85, 8.998, 4.506], [9.085, 3.785, 0.733], [6.906, 2.036, 10.26]], "O": [[1.847, 8.636, 1.402], [7.983, 10.077, 8.6], [4.664, 4.913, 5.187], [7.056, 5.643, 1.205], [5.579, 0.849, 9.306], [1.0, 8.413, 6.74], [9.402, 7.803, 1.555], [4.465, 6.334, 10.567], [1.578, 4.041, 4.259], [7.768, 0.166, 0.335], [3.613, 9.745, 3.061], [4.415, 6.728, 2.614], [5.115, 9.164, 0.636], [4.147, 6.101, 7.678], [8.91, 1.511, 6.214], [7.101, 5.325, 3.835], [9.082, 7.379, 4.345], [6.969, 2.414, 3.957], [2.687, 1.246, 8.197], [1.508, 5.728, 6.859], [7.418, 3.848, 6.693], [3.181, 1.077, 0.369], [6.651, 8.026, 3.22], [9.58, 4.681, 5.145], [1.5, 7.034, 4.164], [10.315, 8.282, 9.552], [10.556, 10.646, 0.777], [8.481, 2.874, 9.573], [1.794, 5.512, 1.447], [2.028, 1.483, 2.733], [4.215, 7.811, 5.219], [10.508, 3.662, 7.639], [0.92, 0.849, 6.066], [3.262, 10.287, 6.172], [0.143, 0.237, 8.601], [9.252, 9.555, 5.828], [0.26, 2.987, 0.865], [5.315, 3.199, 10.485], [7.584, 2.765, 1.39], [3.949, 1.844, 4.735], [6.622, 6.627, 6.238], [4.412, 3.724, 2.414], [4.374, 3.271, 7.641], [5.739, 0.686, 2.512], [9.742, 2.094, 3.709], [6.834, 5.316, 8.678], [2.458, 3.69, 9.672], [9.707, 5.233, 10.119], [0.641, 9.836, 3.841], [7.212, 7.881, 10.104], [2.533, 8.895, 9.039], [5.456, 8.699, 8.223], [8.613, 10.406, 3.351], [6.412, 10.199, 5.526], [9.761, 4.983, 2.307], [1.452, 6.273, 9.454], [9.179, 6.326, 7.613]], "Sn": [[9.512, 10.215, 9.881], [8.723, 4.37, 8.349], [10.091, 0.367, 4.799], [0.302, 7.015, 7.97], [5.519, 6.585, 4.327], [5.592, 4.821, 7.002], [0.962, 4.628, 10.622], [7.727, 1.056, 2.304], [8.431, 3.111, 5.059], [3.941, 2.15, 9.488], [1.818, 10.175, 7.59], [6.296, 9.759, 9.805], [8.421, 6.421, 2.655]], "Zn": [[2.808, 7.944, 3.031], [0.024, 9.167, 2.082], [5.663, 1.01, 4.567], [0.674, 2.861, 2.974], [0.599, 4.294, 5.917], [0.09, 8.226, 4.918], [3.932, 1.846, 2.098], [4.002, 7.527, 9.033], [3.282, 9.908, 1.017], [10.554, 1.787, 7.516], [5.449, 9.476, 2.685], [8.95, 7.086, 10.52], [2.792, 4.858, 8.193], [1.251, 1.245, 0.877], [3.707, 5.304, 1.439], [5.856, 5.001, 10.32], [6.882, 7.287, 8.193], [7.867, 10.614, 6.792], [2.514, 0.162, 4.232], [8.454, 6.159, 5.719], [3.549, 1.69, 6.55], [0.751, 5.575, 3.133], [3.498, 3.693, 4.18], [2.693, 6.852, 5.814], [4.883, 9.236, 6.384]]}}, "structure_relaxed_by_dft": {"cubic_cell_side_angstrom": 10.654, "positions_angstrom": {"Mg": [[6.35, 3.915, 2.474], [5.738, 7.232, 1.001], [1.426, 7.949, 10.377], [7.815, 8.939, 4.492], [9.031, 3.756, 0.72], [6.875, 2.004, 10.201]], "O": [[1.831, 8.573, 1.417], [7.93, 9.989, 8.545], [4.636, 4.875, 5.149], [7.004, 5.602, 1.199], [5.549, 0.846, 9.215], [1.016, 8.379, 6.719], [9.347, 7.765, 1.534], [4.427, 6.287, 10.493], [1.556, 4.006, 4.231], [7.712, 0.16, 0.33], [3.615, 9.707, 3.041], [4.399, 6.683, 2.583], [5.074, 9.099, 0.629], [4.1, 6.089, 7.602], [8.854, 1.527, 6.166], [7.081, 5.261, 3.822], [9.052, 7.341, 4.312], [6.909, 2.398, 3.919], [2.644, 1.26, 8.164], [1.486, 5.698, 6.831], [7.367, 3.825, 6.649], [3.172, 1.052, 0.354], [6.644, 7.956, 3.184], [9.545, 4.664, 5.117], [1.5, 6.99, 4.166], [10.252, 8.235, 9.502], [10.474, 10.597, 0.795], [8.449, 2.823, 9.494], [1.768, 5.456, 1.46], [2.015, 1.48, 2.704], [4.192, 7.777, 5.153], [10.468, 3.671, 7.629], [0.919, 0.892, 6.038], [3.241, 10.233, 6.146], [0.126, 0.238, 8.561], [9.215, 9.501, 5.811], [0.239, 2.949, 0.844], [5.296, 3.163, 10.445], [7.543, 2.75, 1.369], [3.92, 1.831, 4.698], [6.587, 6.611, 6.188], [4.384, 3.695, 2.392], [4.348, 3.254, 7.596], [5.727, 0.679, 2.47], [9.652, 2.083, 3.645], [6.788, 5.29, 8.628], [2.463, 3.671, 9.641], [9.63, 5.196, 10.052], [0.66, 9.797, 3.838], [7.155, 7.827, 10.061], [2.516, 8.859, 9.021], [5.424, 8.649, 8.166], [8.585, 10.32, 3.328], [6.388, 10.131, 5.476], [9.699, 4.943, 2.284], [1.439, 6.235, 9.416], [9.096, 6.323, 7.58]], "Sn": [[9.448, 10.148, 9.836], [8.661, 4.345, 8.294], [10.039, 0.383, 4.778], [0.293, 6.982, 7.928], [5.495, 6.535, 4.291], [5.553, 4.8, 6.964], [0.946, 4.589, 10.561], [7.719, 1.05, 2.293], [8.364, 3.126, 4.999], [3.922, 2.139, 9.432], [1.806, 10.132, 7.566], [6.246, 9.702, 9.745], [8.367, 6.39, 2.634]], "Zn": [[2.815, 7.902, 3.042], [0.02, 9.119, 2.099], [5.622, 0.994, 4.531], [0.655, 2.853, 2.925], [0.614, 4.247, 5.889], [0.106, 8.187, 4.913], [3.928, 1.81, 2.088], [3.971, 7.494, 8.983], [3.259, 9.84, 1.011], [10.485, 1.799, 7.502], [5.446, 9.417, 2.662], [8.887, 7.029, 10.448], [2.762, 4.841, 8.16], [1.253, 1.224, 0.859], [3.673, 5.26, 1.413], [5.825, 4.96, 10.268], [6.879, 7.262, 8.132], [7.818, 10.576, 6.761], [2.506, 0.171, 4.211], [8.421, 6.135, 5.685], [3.495, 1.694, 6.508], [0.727, 5.557, 3.14], [3.462, 3.67, 4.142], [2.703, 6.803, 5.807], [4.854, 9.18, 6.338]]}}, "run_times": ["r²SCAN response to a field in our DFT code, 4 runs (98 to 101 atoms): 28 to 33 s each on one H100."]}